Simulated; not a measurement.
{"formula": "AuZn2Sn", "space_group": "Cm", "property": "orbital make-up of the electronic states", "method": {"name": "r²SCAN, with Löwdin's projections of the states", "program": "our DFT code", "known_error": "In our tests on 61 crystals, our DFT code and VASP agreed within 0.05 eV on a centre and 1 point on a share nine times in ten, but another choice of orbitals often changes a share by 10 to 60% of itself, and typically moves a centre by 0.1 eV, or by 0.3 for an early metal's d and 0.7 for a metal's p."}, "notes": ["Our DFT code projects the states on free atoms' orbitals, made orthogonal by Löwdin's method, and our own script averages over energy, so counts and shares are approximate.", "A shell's centre is the mean energy of the middle 80% of its filled states, over all its element's atoms, and its marks are the means around their 10% and 90% points. Its count includes its share of the bonds, so a formally empty shell has one too.", "In our tests against measurement (in arXiv:1505.05245 and arXiv:2007.11150), r²SCAN put the d states of Zn and Cd 1.6 to 3.2 eV too high.", "Energies are from the Fermi level, and states are counted down to −12 eV, or −17 for Zn 3d, Sn 5s and Sn 5p. A shell may have gaps between its marks, so its centre is a mean and needn't be a level. Weight in a distant band can pull a mark far out, and the centre too.", "Densities of states are of both spins, and are converged to about 5%, except beside narrow peaks and in dips. Those at the Fermi level are averaged over about 0.1 eV, so beside a steep edge they take in its tail.", "These states are calculated without spin–orbit coupling, which would split Au 5d and Sn 5p.", "The remaining notes are on the crystal's structure and ground state.", "r²SCAN puts grey tin, the reference for Sn, about 0.1 eV per atom too far below white tin, the metal (against the real difference in Mehl et al., arXiv:2010.07168). So a metal's formation energy can be about 0.1 eV too high for each Sn atom, as our fit to measured intermetallics also finds, with a wide scatter. That changes its energy above the hull only where elemental Sn is a competing phase."], "caution": "Some of these results are doubtful; see the notes after them.", "values": {"filled_shells": {"Au 5d": {"electrons_per_atom": 9.7, "centre_eV": -5.02, "lower_mark_eV": -6.6, "upper_mark_eV": -3.7}, "Zn 3d": {"electrons_per_atom": 10.0, "centre_eV": -7.68, "lower_mark_eV": -8.0, "upper_mark_eV": -7.1}, "Sn 5s": {"electrons_per_atom": 1.8, "centre_eV": -7.32, "lower_mark_eV": -9.9, "upper_mark_eV": -2.2}, "Sn 5p": {"electrons_per_atom": 3.3, "centre_eV": -3.35, "lower_mark_eV": -7.2, "upper_mark_eV": -0.6}}, "states_at_the_fermi_level_per_eV_per_atom": 0.32, "mean_states_per_eV_per_atom_in_ranges_from_the_fermi_level": {"−1.5 to 0 eV": 0.34, "−0.3 to 0 eV": 0.32, "0 to 0.3 eV": 0.32, "0 to 1.5 eV": 0.29}, "shares_at_the_fermi_level_percent": {"Sn 5p": 42, "Au 5d": 6, "Sn 5s": 4, "Zn 3d": 1, "the rest": 47}, "states_at_the_fermi_level_per_eV_per_atom_of_its_element": {"Au 5d": 0.073, "Zn 3d": 0.009, "Sn 5s": 0.05, "Sn 5p": 0.53}}, "structure": {"cell": {"a": 7.433, "b": 4.489, "c": 4.977, "beta": 107.98}, "sites": [["Au", "2a", 0, 0, 0], ["Zn", "2a", 0.3749, 0, 0.1652], ["Zn", "2a", 0.5392, 0, 0.7468], ["Sn", "2a", 0.7851, 0, 0.423]], "relaxed_in": "r²SCAN", "starting_structure": "a calculated one from the Alexandria database"}, "ground_state": {"method": "r²SCAN", "program": "our DFT code", "energy_above_hull_meV_per_atom": 138, "magnetic_order": "none"}, "notes_on_the_results": {"notes": ["Within 1.5 eV of the Fermi level the density of states, per eV and atom and averaged over about 0.1 eV, is highest (0.38) at the lower end of that range. Within 1.5 eV of the Fermi level it is lowest (0.27) at +1.15 eV.", "The rest of the states lies in shells that aren't named, such as most elements' outer s, or in no orbital, as between the atoms. At the Fermi level it is so large that the named shells are a poor description. Most metals' empty p shells aren't projected on, so their neighbours' counts and shares take in part of that weight."]}, "run_times": {"this_property": ["Our DFT code, r²SCAN single point with density of states (4 atoms, 648 k-points, 4,046-point k-mesh for the density of states): 16 s on 16 vCPUs (AMD EPYC)."]}}